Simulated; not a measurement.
{"formula": "KCo5S8", "space_group": "C2/m", "property": "Bader charges", "method": {"name": "r²SCAN, with Bader's analysis of the density", "program": "our DFT code", "known_error": "In our tests on over 100 crystals, our DFT code's and VASP's mean charges of an element differed by 0.01 e in the median, and by about 0.3 e at most, in perchlorates, where our DFT code's match a calculation with all the electrons."}, "notes": ["Sites are numbered by element in the order of the structure's list, and are given only where an element's atoms differ by 0.05 e or more.", "A Bader charge is not an oxidation state: in a salt it's usually smaller, and in an alloy it also counts how the atoms share the space.", "Our own script averages the atoms' charges, and gives any maximum of the density on a bond between two like atoms of a non-metal or metalloid to those atoms."], "caution": "The crystal's structure or ground state is in some doubt; see the notes after the results.", "values": {"mean_charges_e": {"K": 0.83, "Co": 0.8, "S": -0.6}, "charges_of_unlike_sites_e": {"S1": -0.57, "S2": -0.68, "S3": -0.54, "S4": -0.63}, "mean_basin_volumes_Å3": {"K": 20.0, "Co": 9.1, "S": 20.0}}, "structure": {"cell": {"a": 17.245, "b": 3.332, "c": 8.204, "beta": 106.6}, "sites": [["K", "2a", 0, 0, 0], ["Co", "2d", 0, 0.5, 0.5], ["Co", "4i", 0.1591, 0, 0.4737], ["Co", "4i", 0.2035, 0, 0.8263], ["S", "4i", 0.0779, 0, 0.6353], ["S", "4i", 0.2608, 0, 0.3459], ["S", "4i", 0.3242, 0, 0.0184], ["S", "4i", 0.4151, 0, 0.6674]], "relaxed_in": "r²SCAN", "starting_structure": "a calculated one from the Alexandria database"}, "ground_state": {"method": "r²SCAN", "program": "our DFT code", "energy_above_hull_meV_per_atom": 13, "magnetic_order": "none"}, "notes_on_the_results": {"notes": ["The remaining notes are on the crystal's structure and ground state.", "In r²SCAN, a gap as narrow as this crystal's is often half the real one, or less."]}, "run_times": {"this_property": ["Our DFT code, r²SCAN single point with Bader charges (14 atoms, 192 k-points): 13 s on 16 vCPUs (Intel Xeon)."]}}